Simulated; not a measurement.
{"formula": "Y4SnTe3", "space_group": "Cmmm", "property": "relaxed structure and formation energy", "method": {"name": "r²SCAN+rVV10", "program": "dft"}, "notes": ["A learned potential took the relaxation's first steps, and DFT finished it. No distortion of lower symmetry was looked for, except any that an order of spins or orbitals brings, so the crystal may be unstable against one.", "The values with spin–orbit coupling rest on a further run, with no atom moved. All the others leave it out.", "The hull is built from a list of measured and predicted phases of these elements, in the same method. Most of those were relaxed by a learned potential and then loosely by DFT, which in a few left the potential's cell as it was.", "In our tests the cohesive energies of 22 transition metals missed by 0.4 eV per atom on average, and a compound carries its elements' errors in proportion.", "The states at the Fermi level are averaged over about 0.1 eV.", "A label such as Y1 counts that element's sites, in the structure's order.", "The formation energy is relative to hcp Y (ferromagnetic in r²SCAN+rVV10, unlike the real metal; the moments lower that metal by about 40 meV per Y atom), grey Sn and trigonal Te."], "structure": {"cell": {"a": 8.735, "b": 12.336, "c": 4.359}, "sites": [["Y", "4g", 0.2615, 0, 0], ["Y", "4j", 0, 0.2568, 0.5], ["Sn", "2c", 0.5, 0, 0.5], ["Te", "2d", 0, 0, 0.5], ["Te", "4e", 0.25, 0.25, 0]], "relaxed_in": "r²SCAN+rVV10", "before_relaxation": {"source": "a calculated one from the Alexandria database", "space_group": "Cmmm", "cell": {"a": 8.779, "b": 12.411, "c": 4.383}, "sites": [["Y", "4g", 0.2611, 0, 0], ["Y", "4j", 0, 0.2569, 0.5], ["Sn", "2c", 0.5, 0, 0.5], ["Te", "2d", 0, 0, 0.5], ["Te", "4e", 0.25, 0.25, 0]]}}, "values": {"formation_energy_eV_per_atom": -1.461, "energy_above_hull_meV_per_atom": 4, "cohesive_energy_eV_per_atom": 5.0, "band_gap_eV": 0.0, "states_at_fermi_level_per_eV_per_atom": 0.36, "unenhanced_sommerfeld_coefficient_mJ_per_K2_per_mol_of_atoms": 0.84, "density_g_per_cm3": 6.06, "volume_Å3_per_atom": 29.36, "magnetic_order": "none", "formation_energy_with_spin_orbit_eV_per_atom": -1.455, "band_gap_with_spin_orbit_eV": 0.0, "states_at_fermi_level_with_spin_orbit_per_eV_per_atom": 0.36, "dimensions_of_bonding": 3, "is_polar": false, "nearest_neighbours_Å": {"Y–Sn": 3.0, "Y–Te": 3.09}, "neighbours": {"Y1": "2 Sn at 3.02 Å and 4 Te (2 at 3.09 and 2 at 3.16 Å)", "Y2": "1 Sn at 3.00 Å and 5 Te (4 at 3.09 and 1 at 3.17 Å)", "Sn": "6 Y (2 at 3.00 and 4 at 3.02 Å) [octahedron]", "Te1": "6 Y (4 at 3.16 and 2 at 3.17 Å)", "Te2": "6 Y at 3.09 Å"}, "lowest_mixture_of_other_formulas": [{"formula": "Y3SnTe2", "space_group": "C2/c", "share_of_atoms": 0.75, "formation_energy_eV_per_atom": -1.426, "structure_is_from": "Alexandria"}, {"formula": "YTe", "space_group": "P6_3/mmc", "share_of_atoms": 0.25, "formation_energy_eV_per_atom": -1.578, "structure_is_by_analogy": true}], "energy_above_that_mixture_meV_per_atom": 4}, "notes_on_the_results": {"notes": ["Through its 4 Te, Y1 shares edges with 5 Y, and corners with 10 Y (Y–Te–Y 87 to 180°). Through its 5 Te, Y2 shares edges with 8 Y, and corners with 9 Y (Y–Te–Y 87 to 180°). That count leaves out Sn.", "The YTe in the mixture lies 35 meV per atom below a measured form, which is in space group Fm-3m (COD 9008769).", "Another structure of this formula, one from Alexandria in space group I4/mmm, lies 4 meV per atom below the crystal, which counts as a tie, and has nearly the same volume.", "No lower state came from starting with parallel spins."], "on_the_method": {"known_error": "On compounds with a large volume per atom in our tests, it missed measured formation enthalpies by 0.06 eV per atom and volumes by 1.7% on average. Its competing phases and elements may have used any of our builds. Put on one zero, their energies agreed within 0.13 meV per atom in nine of ten, but about one magnetic run in fifty ended in another state."}}, "run_times": {"relaxation_and_ground_state": ["The learned potential PET-MAD, first guess at the structure, which DFT may not use (8 atoms): 14 s on 4 vCPUs (AMD EPYC).", "r²SCAN+rVV10 single point, 4 runs (8 atoms): from 9 s (128 k-points, light settings) to 14 s (128 k-points, spin-polarised, light settings) on 4 vCPUs (AMD EPYC), summing to 47 s.", "r²SCAN+rVV10 single point (8 atoms, 384 k-points): 9 s on 16 vCPUs (AMD EPYC).", "r²SCAN+rVV10 relaxation, 2 runs (8 atoms): 12 s (144 k-points, 5 steps) and 14 s (384 k-points, 4 steps) on 16 vCPUs (AMD EPYC).", "r²SCAN+rVV10 single point with band energies (8 atoms, 224 k-points, bands at 166 k-points): 11 s on 16 vCPUs (AMD EPYC).", "r²SCAN+rVV10 single point with density of states (8 atoms, 105 k-points, 840-point k-mesh for the density of states): 12 s on 16 vCPUs (AMD EPYC).", "r²SCAN+rVV10+SOC single point with density of states (8 atoms, 105 k-points, 840-point k-mesh for the density of states): 27 s on 16 vCPUs (AMD EPYC).", "Together these used 27 vCPU-minutes."]}}